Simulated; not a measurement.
{"formula": "ScTiN2", "space_group": "P4/mmm", "property": "electric field gradients and quadrupole couplings", "method": {"name": "r²SCAN", "program": "dft", "known_error": "In our tests on 74 crystals, 83 quadrupole couplings of various elements lay typically 10% from the measured ones, and within 25% four times in five, though small ones can be far off."}, "notes": ["The gradients are for atoms at rest. Vzz is the tensor's principal value of largest size. A coupling is the size of eQVzz/h, for the isotope's tabulated quadrupole moment Q (Stone, IAEA, INDC(NDS)-0833, 2021). A site's number counts its element's sites in the structure's order."], "caution": "Some of these results are doubtful; see the notes after them.", "values": {"sites": {"Sc": {"Vzz_1e21_V_per_m2": 0.04, "asymmetry": 0.0, "Vzz_axis": "along c (towards a neighbouring N)", "isotope": "45Sc", "quadrupole_coupling_size_MHz": 0.233, "highest_NQR_line_MHz": 0.05}, "Ti": {"Vzz_1e21_V_per_m2": -0.62, "asymmetry": 0.0, "isotope": "49Ti", "quadrupole_coupling_size_MHz": 3.72, "highest_NQR_line_MHz": 0.798}, "N1": {"Vzz_1e21_V_per_m2": -1.48, "asymmetry": 0.0, "isotope": "14N", "quadrupole_coupling_size_MHz": 0.733, "highest_NQR_line_MHz": 0.549}, "N2": {"Vzz_1e21_V_per_m2": 1.53, "asymmetry": 0.0, "isotope": "14N", "quadrupole_coupling_size_MHz": 0.755, "highest_NQR_line_MHz": 0.566}}}, "structure": {"cell": {"a": 3.084, "c": 4.347}, "sites": [["Sc", "1a", 0, 0, 0], ["Ti", "1d", 0.5, 0.5, 0.5], ["N", "1b", 0, 0, 0.5], ["N", "1c", 0.5, 0.5, 0]], "relaxed_in": "r²SCAN", "starting_structure": "a calculated one from the Open Quantum Materials Database"}, "ground_state": {"method": "r²SCAN", "program": "dft", "energy_above_hull_meV_per_atom": 37, "magnetic_order": "none"}, "notes_on_the_results": {"notes": ["At Ti, N1 and N2, a coarser mesh of k-points may change the gradient by up to a quarter, or by 0.04 × 10²¹ V/m² where it is small.", "The remaining notes are on the crystal's structure and ground state.", "The crystal lies 37 meV per atom above another structure of this formula, one from Alexandria in space group R-3m."]}, "run_times": {"this_property": ["r²SCAN single point with electric field gradients (4 atoms, 23,328 k-points): 8 s on 16 vCPUs (AMD EPYC).", "r²SCAN single point with electric field gradients (4 atoms, 8,788 k-points): 12 s on 4 vCPUs (AMD EPYC).", "Together these used 2.9 vCPU-minutes."]}}